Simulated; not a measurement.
{"material": "amorphous Al₆₁Mg₂₃Ca₁₆ oxynitride with 47% N", "nominal_atomic_percent": {"Al": 29.66, "Ca": 7.78, "Mg": 11.18, "N": 24.15, "O": 27.23}, "how_its_cells_were_made": "The learned potential PET-MAD-S 1.6 cooled 6 melts of about 101 atoms (starting temperature 3200 to 3700 K) at 70 to 81 K/ps, with its pressure corrected to DFT's, to 45% of their starting temperature, and then to 300 K in a few ps. VASP, in r²SCAN+rVV10 without spin, then relaxed each glass's atoms and volume at 0 K. Springs kept the hot anions from pairing. So fast a quench leaves more disorder than a real glass has, and the composition may really crystallise or unmix.", "cell": "Number 6 of 6. One cell's values scatter about the glass's.", "atoms_in_the_cell": {"Al": 31, "Ca": 8, "Mg": 11, "N": 25, "O": 28}, "structure": {"method": "A learned potential's quench, last relaxed in r²SCAN+rVV10 by our DFT code.", "cubic_cell_side_angstrom": 10.809, "positions_angstrom": {"Al": [[9.81, 3.83, 0.99], [8.01, 8.3, 6.68], [4.26, 1.16, 7.37], [0.44, 4.59, 6.27], [9.29, 4.77, 8.78], [7.75, 10.36, 8.84], [10.39, 5.85, 3.35], [7.67, 6.78, 3.74], [4.57, 10.73, 4.17], [3.39, 2.06, 5.19], [0.64, 1.44, 6.65], [10.1, 1.88, 9.64], [4.75, 0.08, 9.56], [5.41, 4.36, 4.63], [5.51, 1.96, 2.27], [10.22, 0.51, 1.52], [5.57, 10.05, 6.4], [7.55, 0.65, 0.26], [1.62, 10.71, 4.23], [7.02, 5.08, 10.58], [3.28, 8.27, 4.65], [8.23, 7.35, 9.22], [8.47, 0.56, 6.34], [6.35, 5.53, 7.71], [1.08, 8.58, 2.43], [3.46, 5.2, 6.75], [10.36, 9.46, 8.02], [2.53, 10.01, 7.03], [3.68, 4.24, 1.1], [2.78, 7.05, 1.44], [4.01, 5.59, 9.83]], "Ca": [[0.73, 5.83, 10.54], [2.41, 0.91, 1.5], [5.64, 7.22, 1.51], [9.83, 2.21, 4.13], [9.99, 9.38, 4.6], [5.17, 8.04, 8.93], [1.12, 7.32, 6.7], [9.13, 8.27, 1.04]], "Mg": [[7.39, 10.03, 2.99], [1.51, 3.63, 8.87], [5.23, 2.8, 10.44], [6.73, 1.72, 4.83], [1.63, 0.42, 9.4], [2.39, 8.81, 10.18], [5.64, 7.06, 5.36], [7.33, 4.39, 2.68], [8.24, 4.53, 5.78], [7.14, 2.5, 8.26], [2.61, 5.39, 4.1]], "N": [[5.26, 4.8, 0.26], [7.44, 4.49, 8.88], [8.38, 1.19, 9.44], [2.79, 8.05, 2.92], [2.52, 1.15, 6.73], [3.24, 10.66, 10.5], [7.08, 7.28, 7.83], [3.66, 3.93, 5.23], [5.2, 1.76, 8.78], [4.32, 10.01, 7.8], [1.33, 9.37, 8.39], [10.33, 3.72, 9.98], [5.09, 0.99, 5.71], [8.59, 10.52, 1.4], [4.95, 9.06, 4.93], [6.14, 3.09, 3.54], [0.63, 10.34, 2.61], [3.69, 7.23, 10.66], [8.74, 5.28, 3.87], [1.92, 9.23, 5.43], [3.06, 0.91, 3.77], [1.73, 5.1, 7.46], [4.57, 5.77, 8.14], [7.34, 10.07, 7.06], [6.34, 5.11, 5.97]], "O": [[10.02, 2.3, 1.92], [8.28, 0.29, 4.57], [7.63, 7.88, 5.07], [9.68, 4.92, 7.05], [2.93, 5.4, 2.15], [7.25, 6.93, 10.64], [7.99, 2.28, 6.33], [8.13, 4.42, 0.96], [2.7, 4.38, 10.35], [0.66, 1.88, 8.44], [0.25, 2.95, 5.82], [0.25, 0.82, 10.78], [7.51, 8.04, 2.5], [3.47, 6.66, 5.5], [5.99, 5.99, 3.47], [0.72, 5.56, 4.73], [4.01, 2.57, 1.43], [8.98, 9.05, 9.22], [10.47, 7.65, 3.09], [9.81, 8.35, 6.72], [5.75, 0.31, 2.93], [9.98, 0.22, 7.22], [6.4, 10.17, 10.03], [0.26, 0.62, 5.05], [9.68, 6.41, 9.44], [10.76, 5.12, 1.77], [1.17, 7.83, 0.78], [6.45, 1.86, 0.8]]}}, "density": {"method": "The volume that VASP's r²SCAN+rVV10 gave after the learned potential's quench.", "known_error": "It was 4% from the measured density (root mean square) in 45 oxide glasses and dense films.", "g_per_cm3": 2.92}, "thermal_conductivity": {"method": "Calculated by the harmonic theory of Allen and Feldman, in r²SCAN+rVV10 without spin, by our plane-wave PAW DFT code. That relaxed the cell's atoms again at its volume, to 0.003 eV/Å, and found its force constants by perturbation theory, at 500 eV and Γ. They were interpolated to 4×4×4 wavevectors, with the long-ranged forces of the Born charges. A mode's diffusivity sums its couplings to the others by the heat flux, and we gave that sum's delta function a Gaussian's standard deviation of 1.4 meV, which is four spacings of the lower half of the modes. The modes have Bose–Einstein statistics, and the structure is frozen at every temperature. Anharmonicity, the long free paths of sound waves, any electrons' heat and a film's interfaces are left out.", "known_error": "It usually reads low, and it failed its check on films. For about 55 bulk oxide glasses at room temperature, it gave a median 0.8 of the measured value, and 0.65 to 1.1 for eight in ten. About a quarter of those were measured as diffusivities, which we multiplied by our own heat capacities. For 19 oxide and nitride films the median was 0.8 too, but that range was 0.5 to 1.6, and it predicted the changes between one laboratory's films no better than assuming none. In–Zn and In–Ga–Zn oxides read 0.45 to 0.75, and no oxide of Hf or Zr could be checked. Other temperatures are nearly unchecked, and the cold values can be much lower still, as Si₃N₄'s was at 100 K.", "cautions": ["Some of these results are doubtful; see the notes after them."], "at_300_k_w_per_m_k": 1.23, "along_x_y_and_z_at_300_k_w_per_m_k": [1.24, 1.13, 1.32], "by_temperature_w_per_m_k": {"100 K": 0.526, "150 K": 0.798, "200 K": 0.993, "250 K": 1.13, "300 K": 1.23, "400 K": 1.35, "500 K": 1.42, "600 K": 1.46}, "notes_on_the_results": {"cautions": ["In this cell, halving or doubling the Gaussian changes the value at 100 K by 11%."]}}, "dielectric_response": {"method": "Perturbation theory in r²SCAN+rVV10 by our DFT code, on a shifted 2×2×2 mesh, with the ions' part from the harmonic modes at Γ. One soft mode can dominate that part in a cell.", "known_error": "These weren't themselves checked against measurements. In 356 oxide cells both constants were a median 2% above those of a method in VASP, whose static constant erred by about 25% against measured oxides. That one was 1.6 to 1.8 times too high for five of nine films with much La or Zr, and only 0.4 to 0.6 of the four highest measured constants, those of Nb₂O₅, SrTa₂O₆, LaLuO₃ and a bismuth borate.", "electronic_dielectric_constant": 3.57, "static_dielectric_constant": 9.66, "mean_born_charges_e": {"Al": 2.46, "Ca": 2.39, "Mg": 1.93, "N": -2.34, "O": -2.07}}, "run_times": ["r²SCAN+rVV10 relaxation, perturbation theory with a field and Allen–Feldman sums in our DFT code (103 atoms): 461 s on 16 vCPUs (AMD EPYC)."]}